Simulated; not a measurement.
{"formula": "Ca3C3Se", "space_group": "P-6m2", "property": "elastic stiffness", "method": {"name": "r²SCAN, from the stresses under strains of about 1% with the atoms relaxed, at 0 K", "program": "dft", "known_error": "In our tests of r²SCAN on semiconductors and insulators without moments, the bulk modulus was typically 6% from the measured one (167 crystals), and the shear modulus 4%, mostly too high (57)."}, "notes": ["The constants are the independent ones, in Voigt's notation, with x along a and y in the plane of a and b.", "The first three moduli are a polycrystal's, as Hill's means of Reuss's and Voigt's bounds, and they give the sound speeds and the Debye temperature. The hydrostatic bulk modulus is a single crystal's, in the limit of zero pressure. The minimum conductivity is Cahill's estimate of what vibrations alone would carry in the same solid fully disordered, at high temperature, and isn't the crystal's.", "An elastically stable crystal can still have unstable vibrations.", "The remaining notes are on the crystal's structure and ground state.", "The gap in r²SCAN is typically 20 to 30% too narrow, by our tests."], "values": {"bulk_modulus_GPa": 63.4, "shear_modulus_GPa": 32.3, "young_modulus_GPa": 82.8, "poisson_ratio": 0.28, "elastically_stable": true, "elastic_constants_GPa": {"C11": 115, "C12": 64.0, "C13": 19.6, "C33": 136, "C44": 29.0}, "density_g_per_cm3": 2.94, "hydrostatic_bulk_modulus_GPa": 63.2, "bulk_modulus_bounds_GPa": [63.2, 63.5], "shear_modulus_bounds_GPa": [30.4, 34.1], "universal_anisotropy_index": 0.61, "bulk_over_shear_modulus": 1.96, "young_moduli_along_x_y_z_GPa": [78.3, 78.3, 132], "linear_compressibilities_along_x_y_z_per_TPa": [4.95, 4.95, 5.93], "longitudinal_sound_speed_km_per_s": 6.02, "transverse_sound_speed_km_per_s": 3.31, "mean_sound_speed_km_per_s": 3.69, "debye_temperature_K": 412, "minimum_lattice_thermal_conductivity_W_per_m_K": 0.99}, "structure": {"cell": {"a": 4.076, "c": 9.236}, "sites": [["Ca", "1a", 0, 0, 0], ["Ca", "2h", "1/3", "2/3", 0.3053], ["C", "1e", "2/3", "1/3", 0], ["C", "2i", "2/3", "1/3", 0.1439], ["Se", "1b", 0, 0, 0.5]], "relaxed_in": "r²SCAN", "starting_structure": "a calculated one from the Open Quantum Materials Database"}, "ground_state": {"method": "r²SCAN", "program": "dft", "energy_above_hull_meV_per_atom": 95, "magnetic_order": "none"}, "run_times": {"this_property": ["r²SCAN relaxation in a fixed cell for the elastic constants, 3 runs (7 atoms, 196 k-points): from 15 s (3 steps) to 22 s (4 steps) on 4 vCPUs (AMD EPYC), summing to 59 s.", "r²SCAN relaxation in a fixed cell for the elastic constants, 2 runs (7 atoms, 196 k-points, 4 steps): 11 to 14 s each on 16 vCPUs (AMD EPYC).", "Together these used 11 vCPU-minutes."]}}